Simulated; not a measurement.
{"formula": "Ni2RhZnN", "space_group": "P4/mmm", "property": "Bader charges", "method": {"name": "r²SCAN, with Bader's analysis of the density", "program": "our DFT code", "known_error": "In our tests on over 100 crystals, our DFT code's and VASP's mean charges of an element differed by 0.01 e in the median, and by about 0.3 e at most, in perchlorates, where our DFT code's match a calculation with all the electrons."}, "notes": ["A Bader charge is not an oxidation state: in a salt it's usually smaller, and in an alloy it also counts how the atoms share the space.", "Our own script averages the atoms' charges, and gives any maximum of the density on a bond between two like atoms of a non-metal or metalloid to those atoms.", "Electrons between the atoms, as in an electride, count as an atom's unless the density has a maximum there."], "structure": {"cell": {"a": 3.718, "c": 4.047}, "sites": [["Ni", "2e", 0, 0.5, 0.5], ["Rh", "1a", 0, 0, 0], ["Zn", "1c", 0.5, 0.5, 0], ["N", "1b", 0, 0, 0.5]], "relaxed_in": "r²SCAN", "starting_structure": "a calculated one from the Alexandria database"}, "values": {"mean_charges_e": {"Ni": 0.39, "Rh": 0.0, "Zn": 0.39, "N": -1.17}, "mean_basin_volumes_Å3": {"Ni": 10.7, "Rh": 15.1, "Zn": 12.1, "N": 7.4}}, "ground_state": {"method": "r²SCAN", "program": "our DFT code", "energy_above_hull_meV_per_atom": 56, "magnetic_order": "none"}, "run_times": {"this_property": ["Our DFT code, r²SCAN single point with Bader charges (5 atoms, 1,536 k-points): 19 s on 4 vCPUs (Intel Xeon)."]}}